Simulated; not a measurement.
{"series": "Si on B's site in different crystals", "what_changes": "the host, in order of its band gap", "about": "These values are gathered from the members' own records, and the series may have further members that aren't given here. A pair of members is compared in the methods that have both. The methods disagree on it if two put it in opposite orders, each by more than any stated margin, and it's otherwise too close to tell if one is within that margin. Signs are counted likewise. A percentage is null where the mean size is within the margin. Agreement between methods doesn't show that they're right.", "quantities": [{"quantity": "the donor level, at which it stops being positive, in eV below the conduction-band bottom", "methods_and_checks": ["Each member is one guest atom in a supercell at one k-point, corrected for the cell's size, and usually by a larger cell in r²SCAN, which in narrow gaps has four. With VASP its structures were searched for in PBEsol and relaxed in r²SCAN, with rVV10 where that is named. The hybrids HSE06 and DD-RSH-CAM, in our DFT code, start mainly from those and from each other's, and r²SCAN's levels are set against HSE06's band edges, so the three aren't independent. Spin–orbit coupling is left out. Where an element has several sites, members may be on different ones. A value that isn't settled is left out, and the members' own records have further doubts. On 104 measured levels r²SCAN was 14% of the gap off on average, which passed our mark. It missed on 3d metals on a site and in Ge. On 105 measured levels HSE06 was 13% of the gap off on average, which passed our mark. It missed on 3d metals on a site, on interstitials and in Ge. On 98 measured levels DD-RSH-CAM was 16% of the gap off on average, which passed our mark. It missed on 3d metals on a site, on interstitials, in Ge, on single acceptors, on interstitial hydrogen and on 3d metals. The tests of the method as it's run here weren't blind: the calculation, and our rules for which values count, were refined after results on those cases had been seen, though nothing was fitted to them. In earlier blind tests against measurement, all three passed our mark on hydrogen and missed it on single donors, and r²SCAN passed it on 3d metals and missed it on single acceptors. A level in the gap is never negative, so the tally of signs says nothing here."], "members": [{"member": "BAs (F-43m)", "note": "A hydrogen-like model gives it in each method.", "r²SCAN": 0.05, "HSE06": 0.05, "DD-RSH-CAM": 0.05}, {"member": "BP (F-43m)", "note": "A hydrogen-like model gives it in r²SCAN and HSE06. It isn't settled in DD-RSH-CAM.", "r²SCAN": 0.06, "HSE06": 0.06}, {"member": "BN (P6_3/mmc)", "r²SCAN+rVV10": 1.96, "HSE06": 1.85, "DD-RSH-CAM": 2.38}, {"member": "BN (F-43m)", "note": "It is (+1/−1) in DD-RSH-CAM. It isn't settled in r²SCAN and HSE06.", "DD-RSH-CAM": 0.3}], "agreement": {"margin": 0.05, "all methods": {"on_each_member's_sign": {"agree": 2, "disagree": 0, "too_close_to_tell": 1}, "on_each_pair's_order": {"agree": 1, "disagree": 0, "too_close_to_tell": 1}}, "DD-RSH-CAM against HSE06": {"on_each_member's_sign": {"agree": 1, "disagree": 0, "too_close_to_tell": 1}, "on_each_pair's_order": {"agree": 1, "disagree": 0}, "mean_difference": 0.265, "mean_absolute_difference_as_percent_of_the_mean_size": 27.9, "mean_absolute_difference_in_changes_between_members_as_percent_of_their_mean_size": 29.4}, "r²SCAN against HSE06": {"on_each_member's_sign": {"agree": 1, "disagree": 0, "too_close_to_tell": 1}, "on_each_pair's_order": {"agree": 0, "disagree": 0, "too_close_to_tell": 1}, "mean_difference": 0.0, "mean_absolute_difference_as_percent_of_the_mean_size": 0.0, "mean_absolute_difference_in_changes_between_members_as_percent_of_their_mean_size": null}}}, {"quantity": "the acceptor level, at which it turns negative, in eV above the valence-band top", "methods_and_checks": ["Each member is one guest atom in a supercell at one k-point, corrected for the cell's size, and usually by a larger cell in r²SCAN, which in narrow gaps has four. With VASP its structures were searched for in PBEsol and relaxed in r²SCAN, with rVV10 where that is named. The hybrids HSE06 and DD-RSH-CAM, in our DFT code, start mainly from those and from each other's, and r²SCAN's levels are set against HSE06's band edges, so the three aren't independent. Spin–orbit coupling is left out. Where an element has several sites, members may be on different ones. A value that isn't settled is left out, and the members' own records have further doubts. On 104 measured levels r²SCAN was 14% of the gap off on average, which passed our mark. It missed on 3d metals on a site and in Ge. On 105 measured levels HSE06 was 13% of the gap off on average, which passed our mark. It missed on 3d metals on a site, on interstitials and in Ge. On 98 measured levels DD-RSH-CAM was 16% of the gap off on average, which passed our mark. It missed on 3d metals on a site, on interstitials, in Ge, on single acceptors, on interstitial hydrogen and on 3d metals. The tests of the method as it's run here weren't blind: the calculation, and our rules for which values count, were refined after results on those cases had been seen, though nothing was fitted to them. In earlier blind tests against measurement, all three passed our mark on hydrogen and missed it on single donors, and r²SCAN passed it on 3d metals and missed it on single acceptors. A level in the gap is never negative, so the tally of signs says nothing here."], "members": [{"member": "BAs (F-43m)", "note": "None is counted, though there may be one, in each method."}, {"member": "BP (F-43m)", "note": "None is counted, though there may be one, in r²SCAN and HSE06. It isn't settled in DD-RSH-CAM."}, {"member": "BN (P6_3/mmc)", "r²SCAN+rVV10": 3.68, "HSE06": 3.68, "DD-RSH-CAM": 4.62}, {"member": "BN (F-43m)", "note": "It is (+1/−1) in DD-RSH-CAM. None is counted, though there may be one, in r²SCAN. It isn't settled in HSE06.", "DD-RSH-CAM": 6.24}]}, {"quantity": "formation energy from the elements at 0 K, with the Fermi level in mid-gap, in eV", "methods_and_checks": ["The guest comes from its element at 0 K, and any atom that it replaces returns to its own, so no compound limits their chemical potentials. The Fermi level is in the middle of HSE06's gap, and each method has its own lowest charge there. The elements have r²SCAN's structures and magnetic orders in each method, but for weak moments and moves worth under 0.05 eV, and any change that r²SCAN found in a larger supercell is added in each. Unless it's noted otherwise, the r²SCAN and rev-vdW-DF2 values are VASP's, shifted by our DFT code's difference from it on single points in r²SCAN. The HSE06 value comes from the same code and supercells as its levels, with no dispersion forces. The rev-vdW-DF2 value comes from single points in VASP on r²SCAN's structures and spins, at each charge within 0.5 eV of the lowest in r²SCAN. HSE06's and rev-vdW-DF2's formation energies haven't been checked against measurements."], "members": [{"member": "BAs (F-43m)", "r²SCAN": 1.69, "HSE06": 1.63, "rev-vdW-DF2": 1.79}, {"member": "BP (F-43m)", "r²SCAN": 2.02, "HSE06": 1.96, "rev-vdW-DF2": 2.1}, {"member": "Al7BN8 (Cm)", "r²SCAN": -1.98, "HSE06": -1.94, "rev-vdW-DF2": -1.59}, {"member": "BN (P6_3/mmc)", "r²SCAN+rVV10": 2.84, "HSE06": 2.91, "rev-vdW-DF2": 3.08}, {"member": "BN (F-43m)", "r²SCAN": 2.84, "HSE06": 2.89, "rev-vdW-DF2": 3.16}], "agreement": {"margin": 0.1, "all methods": {"on_each_member's_sign": {"agree": 5, "disagree": 0}, "on_each_pair's_order": {"agree": 9, "disagree": 0, "too_close_to_tell": 1}}, "rev-vdW-DF2 against HSE06": {"on_each_member's_sign": {"agree": 5, "disagree": 0}, "on_each_pair's_order": {"agree": 9, "disagree": 0, "too_close_to_tell": 1}, "mean_difference": 0.218, "mean_absolute_difference_as_percent_of_the_mean_size": 9.6, "mean_absolute_difference_in_changes_between_members_as_percent_of_their_mean_size": 4.8}, "r²SCAN against HSE06": {"on_each_member's_sign": {"agree": 4, "disagree": 0}, "on_each_pair's_order": {"agree": 6, "disagree": 0}, "mean_difference": 0.0075, "mean_absolute_difference_as_percent_of_the_mean_size": 2.5, "mean_absolute_difference_in_changes_between_members_as_percent_of_their_mean_size": 2.9}}}]}